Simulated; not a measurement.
{"formula": "ScZrRuRh", "space_group": "P4mm", "property": "optical response and colour of a metal", "method": {"name": "r²SCAN", "program": "dft", "known_error": "In our tests on 21 metals, its reflectance near 633 nm missed the measured one by 4 percentage points in the median, but by 19 to 28 in copper, TiN and AuAl₂, and in an earlier test by 38 in VN."}, "notes": ["The spectrum is that of independent particles, without local fields or spin–orbit coupling. The free electrons' damping isn't calculated, but taken as 0.1 eV. The transitions between bands are smeared by 0.1 eV, and their lifetimes, which would smooth peaks and dips, are left out.", "A reflectance is a flat surface's at normal incidence, and the colour is that of its mirror reflection in daylight. They and ε are means over polarisations. The film is free-standing and has that mean ε, and the sunlight is AM1.5G. The sphere is far smaller than the wavelength, and a value for a range is a mean over photon energy. The dip is the lowest clear local minimum from 390 to 750 nm, and its place is only rough.", "The lowest plasmon is taken as the first energy at which ε₁ rises through zero with an ε₂ under 2, or under 5 if that zero is sharp. The strongest peak of energy loss can lie far higher. Over 8 eV ε₁ often grazes zero, so the plasmon can be many eV wide, and another zero could have counted. Its energy hasn't been tested against measurement."], "structure": {"cell": {"a": 3.249, "c": 6.443}, "sites": [["Sc", "1a", 0, 0, 0], ["Zr", "1a", 0, 0, 0.4931], ["Ru", "1b", 0.5, 0.5, 0.2512], ["Rh", "1b", 0.5, 0.5, 0.7463]], "relaxed_in": "r²SCAN", "starting_structure": "a calculated one from the Alexandria database"}, "values": {"unscreened_plasma_energy_of_free_electrons_eV": 3.6, "least_unscreened_plasma_energy_over_polarisations_eV": 3.05, "polarisation_of_plasmon_and_onset": "across c", "lowest_plasmon_eV": 11.71, "interband_onset_eV": null, "reflectance_percent": {"450 nm": 41, "550 nm": 46, "633 nm": 52, "650 nm": 53}, "permittivity_at_633_nm": {"ε1": -1.0, "ε2": 17}, "dip_in_reflectance": {"wavelength_nm": 440, "reflectance_percent": 41}, "interband_ε2": {"0.5 eV": 70, "0.75 eV": 48, "1 eV": 41, "1.25 eV": 35, "1.5 eV": 27, "2 eV": 16, "3 eV": 13, "5 eV": 14}, "plasmonic_quality_−ε1/ε2_at_633_nm": 0.06, "colour_CIELAB": {"L*": 74, "a*": 3, "b*": 6, "C*": 6}, "sunlight_absorbed_by_an_opaque_piece_percent": 44, "daylight_through_a_10_nm_film_percent": 30, "width_of_hyperbolic_range_eV": 0.0, "absorption_of_a_small_sphere_in_water_um2_per_um3": {"400 to 700 nm": 14, "700 to 1350 nm": 4.9}, "mean_interband_ε2_from_800_to_2500_nm": 42}, "ground_state": {"method": "r²SCAN", "program": "dft", "energy_above_hull_meV_per_atom": 29, "magnetic_order": "none"}, "notes_on_the_results": {"notes": ["The free electrons' plasma energy is 3.60 eV (3.8 across c and 3.1 along c). The plasmon is given for light polarised across c, where the crystal conducts best. That polarisation's ε₁ first rises through zero at 0.97 eV, but with an ε₂ of 35 that is too damped to count as a plasmon. The lowest zero that is sharp, or has little loss, is the plasmon at 11.71 eV.", "Up to 8 eV, the mean ε₂ of the transitions between bands has a local peak of 23 at 4.1 eV. For light polarised across c, the ε₂ of the transitions between bands is already over 1 at 0.3 eV, the lowest energy that is looked at, so no onset is given. A clear window, in which it stays under 1 just above the plasmon, is looked for only where the plasmon lies under 5 eV.", "The absorption of a small sphere of it in water has no strong, clear peak between 0.5 and 5 eV, but rises to 38 μm² per μm³ by 5 eV. The sphere's plasmon needs ε₁ near −3.5 and a small ε₂.", "From 0.48 eV to 0.94 eV, ε₁ is negative for one polarisation and positive for another, and that is the widest of several such stretches. But to count as hyperbolic it has to be larger in size than ε₂ in both, and no such range is 0.05 eV wide. Within that stretch it comes nearest at 0.66 eV, where ε is −28 + 60i across c and 17 + 63i along c."]}, "run_times": {"this_property": ["r²SCAN single point with independent-particle optics (4 atoms, 968 k-points, 484-point k-mesh for the optics, 70 bands, k·p interpolation between the k-points): 38 s on 4 vCPUs (AMD EPYC)."]}}